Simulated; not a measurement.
{"series": "Guests put into the same voids of amorphous Ru₃₇Ta₃₇N₂₆, in which only the guest changes", "guest": "Ru", "host": "amorphous Ru₃₇Ta₃₇N₂₆", "what": "One extra Ru atom, put in turn into each cell's roomiest void and the roomiest that lies 4.5 Å or more from that, and the lowest way that was found out of the place in which it comes to rest. That can be the site of a host atom, which it has pushed away. These are single hops, often uphill or with neighbours moving too, and not a path across the film.", "method": "Plane-wave PAW DFT in our DFT code, in neutral cells at the host's own lattice, with a Gaussian smearing of 0.1 eV and no vibrational terms. r²SCAN relaxed the atoms to about 0.025 eV/Å, and ran climbing-image elastic bands to 0.06, at the one k-point (¼, ¼, ¼) and without the program's default test that a top has only one unstable direction. Its energies are single points with a search for lower electronic states, on a shifted 2×2×2 mesh, with a smooth cutoff centred on 510 eV, and are extrapolated to no smearing. PBEsol and RPBE have the same structures, scaled to the host's volume in that functional, with no relaxation or search of their own, so a very low barrier can come out negative. They start from r²SCAN's state, or for a foreign guest from V to Ni afresh, with a moment on it.", "search": "The learned potential PET-MAD-S 1.6 let the guest fall, up to six times, to any lower state that it found within 2 Å or behind a barrier under 0.3 eV. It then pulled it in up to 16 directions until it rested in a well 2 Å or more away, and relaxed up to six of those paths. r²SCAN ran up to four of the lowest. From r²SCAN's start, another learned potential then made bands to up to 32 points around the guest, and r²SCAN ran up to three of the lowest. Where r²SCAN met a lower start, both searches proposed again from there, for up to six rounds in all. r²SCAN's lowest band from the last start that moves the guest 1.8 Å or more is given, with any that ends in a well preferred.", "definitions": "The solution energy is the cell's with the guest, less the host's and that of an atom of the guest's element. Where the host relaxed to a lower state once the guest was taken out, that state is the reference (host_settled_by_eV). The barrier is the path's top over its start, and the top over the element is the sum of those two. Any settling of the glass along the path counts in its top and end. Where the guest's resting place includes the chief moves of a still lower state, which the same cell reached once a guest was taken out in another run, that one is the reference (host_settled_in_another_run_by_eV). An element's reference is its crystal, relaxed in each functional: hexagonal close-packed Ru. A rate is (kT/h) exp(−barrier/kT), with that prefactor assumed, for a guest that is already at the start. It ignores the hop back, and so is no rate of diffusion. Neighbours lie within 0.45 Å of the sum of the two covalent radii. Charges and volumes are Bader's, and are null where the program warned of unstable basins at or beside the guest, and for Be, whose charges proved erratic. Moments are Hirshfeld's, and in a host that is otherwise no magnet a small one on the cell alone may be an artefact. atoms_near lists those within 3.6 Å of the guest, by their x, y and z from it in Å. band is at the one k-point, and gives each image's distance of the guest from its start in Å, and its energy in eV. Of the other bands, an unfinished one was usually stopped as too high, so its top is no saddle, and one to no well ends under 0.05 eV below its top. band's_warnings are the program's own codes. estimated_change_at_a_relaxed_volume_eV comes from the pressures and the bulk modulus, and isn't included in any value.", "lab_check": "This missed its check. It rests on three loose measurements of Cu's activation energy, with a mark of 25% on average. The last probably includes the energy of solution, and our mean top over the element is 58% under it. We found no value that we could use for amorphous Ta–N, Ta–Si–N, Ti–Si–N, W–N or a carbide. In 32 scored cases in metallic glasses the same barrier was on average 53% off, and too low in all. So these single hops' barriers and rates shouldn't be taken for those of long-range diffusion. No solution energy was checked.", "known_errors": "Sites differ, so in nitrides and carbides a case's mean solution energy has a standard error of about 0.24 eV (34% of its typical size), and its mean barrier one of 0.23 eV (18%). In other hosts those are 0.16 eV (26%) and 0.18 eV (16%). A missed path leaves a barrier too high, and a missed site leaves a solution energy too high and usually its barrier too low. A settling of the glass that no run exposed counts as binding, and leaves a solution energy too low. The later rounds of the search lowered the first round's top by over 0.1 eV in 161 of 791 voids. In 5% of hops the motion across the top is chiefly the host's, so the barrier of the guest's own step may differ. In 15 cases, a search twice as hard from another seed moved 90 solution energies by a mean of 0.24 eV (31% of their mean size): 22 down and 14 up by over 0.1 eV, and at worst by 2.0. It moved 88 barriers by a mean of 0.29 eV (22% of their mean size): 22 down and 24 up by over 0.1 eV, and at worst by 2.5. It moved those 15 cases' mean barriers by a mean of 0.16 eV (12% of their mean size). Going from the one k-point to the mesh moved 1309 barriers of voids and vacancies by a mean of 0.05 eV (5% of their mean size), and a 3×3×3 mesh then moved 16 voids' barriers by a mean of 0.02 eV (1% of their mean size). VASP's r²SCAN, on the same structures, differed from 23 barriers by a mean of 0.005 eV (0.5% of their mean size). The test of a top's order left 13 voids' barriers unchanged, 12 of them in metallic glasses. Three more, in trial cells of nitrides, gave no comparison, as the repeat found a lower start. No larger cell was tried.", "the_host": {"cells": "3 periodic cells with no surface, chosen from four or five for a low energy and no strong Bragg peak, though so small a cell can be partly ordered or demixed. Learned potentials quenched them from the melt (NEP89, under 1 GPa, at about 40 and 100 K/ps), with springs to keep hot anions from pairing. The learned PET-MAD-S 1.6 annealed each briefly and kept whichever of 540 or more local disturbances, swaps of unlike atoms among them, lowered it, and r²SCAN relaxed it to about zero stress. Such a glass can still settle further, and a deposited film can be more porous, less pure or crystalline.", "atoms_in_a_cell": {"N": 28, "Ru": 40, "Ta": 40}, "in_r²SCAN_without_spin": {"density_g_cm3": 13.24, "one_cell's_rough_bulk_modulus_GPa": 230, "states_at_the_Fermi_level_per_eV_and_atom": 0.48, "mean_Bader_charges_e": {"N": -1.59, "Ru": -0.57, "Ta": 1.68}}}, "over_the_voids": {"solution_energy_eV": {"count": 6, "mean": {"r²SCAN": 1.19, "PBEsol": 1.08, "RPBE": 1.13}, "r²SCAN's_range": [1.58], "r²SCAN's_standard_error": 0.17, "methods'_agreement_beyond_0.05_eV": {"on_each_member's_sign": {"agree": 6, "disagree": 0}, "on_each_pair's_order": {"agree": 11, "disagree": 3, "too_close_to_tell": 1}}}, "barrier_eV": {"count": 6, "mean": {"r²SCAN": 1.44, "PBEsol": 1.46, "RPBE": 1.34}, "r²SCAN's_range": [0.36, 2.76], "r²SCAN's_standard_error": 0.38, "methods'_agreement_beyond_0.05_eV": {"on_each_member's_sign": {"agree": 6, "disagree": 0}, "on_each_pair's_order": {"agree": 15, "disagree": 0}}}, "top_over_the_element_eV": {"count": 6, "mean": {"r²SCAN": 2.63, "PBEsol": 2.55, "RPBE": 2.47}, "r²SCAN's_range": [1.28, 4.34], "r²SCAN's_standard_error": 0.42, "methods'_agreement_beyond_0.05_eV": {"on_each_member's_sign": {"agree": 6, "disagree": 0}, "on_each_pair's_order": {"agree": 12, "disagree": 2, "too_close_to_tell": 1}}}}, "voids": [{"cell": 1, "solution_energy_eV": {"PBEsol": 0.69, "RPBE": 0.28}, "barrier_eV": {"PBEsol": 1.96, "RPBE": 1.78}, "top_over_the_element_eV": {"PBEsol": 2.65, "RPBE": 2.06}, "end_over_start_eV": {"PBEsol": 1.7, "RPBE": 1.5}, "log10_of_the_hop's_rate_per_s": {"100 °C": {"r²SCAN": -12.1, "PBEsol": -13.6, "RPBE": -11.2, "spread": 2.4}, "400 °C": {"r²SCAN": -0.7, "PBEsol": -1.5, "RPBE": -0.2, "spread": 1.3}}, "host_settled_in_another_run_by_eV": {"r²SCAN": 0.14}, "in_r²SCAN": {"start's_distance_from_the_void_Å": 0.7, "at_the_start": {"neighbours": {"N": {"count": 2, "shortest_Å": 1.93, "mean_Å": 1.97}, "Ru": {"count": 5, "shortest_Å": 2.54, "mean_Å": 2.65}, "Ta": {"count": 5, "shortest_Å": 2.54, "mean_Å": 3.08}}, "charge_e": 0.18, "volume_Å³": 14.0, "moment_μB": 0.0, "cell's_moment_μB": 0.5, "atoms_near": "N 1.71 -0.89 0.12; N -0.69 1.87 -0.11; Ru -2.41 -0.62 -0.51; Ta -0.47 1.38 2.08; Ru -1.11 -1.70 1.58; Ru 1.09 1.96 -1.34; Ru 1.41 -0.65 2.26; Ru -0.42 -1.71 -2.14; Ta 2.09 -0.58 -1.93; Ta 1.01 -2.78 0.00; N 0.35 0.04 -2.96; N 1.50 1.37 2.63; Ta -2.93 1.80 -0.42; Ta -1.68 0.55 -3.08"}, "host_atoms_displaced_over_1_Å_at_the_start": {"Ru": 1}, "rise_in_the_cell's_pressure_on_insertion_GPa": 4.36, "estimated_change_at_a_relaxed_volume_eV": {"solution_energy": -0.32, "barrier": -0.02}, "at_the_top": {"neighbours": {"N": {"count": 2, "shortest_Å": 2.04, "mean_Å": 2.24}, "Ru": {"count": 3, "shortest_Å": 2.59, "mean_Å": 2.83}, "Ta": {"count": 6, "shortest_Å": 2.58, "mean_Å": 2.88}}, "charge_e": -0.38, "volume_Å³": 16.6, "moment_μB": 0.0, "cell's_moment_μB": 0.4}, "moving_most_across_the_top": "the guest", "at_the_end": {"neighbours": {"N": {"count": 2, "shortest_Å": 2.04, "mean_Å": 2.11}, "Ru": {"count": 2, "shortest_Å": 2.62, "mean_Å": 2.7}, "Ta": {"count": 6, "shortest_Å": 2.53, "mean_Å": 2.77}}, "charge_e": -0.33, "volume_Å³": 16.0, "moment_μB": 0.0}, "jump_Å": 2.28, "neighbours_left_behind": 6, "other_atoms_that_moved_over_1_Å": ["N 1.5"], "band": [[0.0, 0.0], [0.0, 0.14], [0.0, 0.16], [0.4, 0.16], [0.4, 0.39], [0.5, 0.54], [0.5, 0.64], [0.6, 0.75], [1.2, 1.42], [1.8, 1.86], [2.3, 1.54]], "other_bands'_tops_eV": ["2.13", "2.86 (unfinished)", "3.55 (unfinished)"], "moved_with_spin": false, "rise_in_the_cell's_pressure_from_start_to_top_GPa": 0.15}}, {"cell": 1, "took_the_site_of_a_host_atom": "Ta", "solution_energy_eV": {"r²SCAN": 1.58, "PBEsol": 1.75, "RPBE": 1.4}, "barrier_eV": {"r²SCAN": 2.76, "PBEsol": 3.06, "RPBE": 2.45}, "top_over_the_element_eV": {"r²SCAN": 4.34, "PBEsol": 4.81, "RPBE": 3.85}, "end_over_start_eV": {"r²SCAN": 1.46, "RPBE": 1.22}, "log10_of_the_hop's_rate_per_s": {"100 °C": {"r²SCAN": -24.3, "PBEsol": -28.4, "RPBE": -20.2, "spread": 8.2}, "400 °C": {"r²SCAN": -7.5, "PBEsol": -9.8, "RPBE": -5.2, "spread": 4.6}}, "host_settled_in_another_run_by_eV": {"r²SCAN": 0.14}, "in_r²SCAN": {"start's_distance_from_the_void_Å": 2.7, "at_the_start": {"neighbours": {"N": {"count": 2, "shortest_Å": 2.1, "mean_Å": 2.14}, "Ru": {"count": 5, "shortest_Å": 2.73, "mean_Å": 2.83}, "Ta": {"count": 7, "shortest_Å": 2.56, "mean_Å": 3.02}}, "charge_e": -0.2, "volume_Å³": 15.6, "moment_μB": 0.0, "atoms_near": "N -0.81 -0.37 -1.90; N 0.21 -2.09 0.58; Ta 1.47 1.73 1.18; Ta -1.39 -2.15 -0.78; Ta 1.89 -1.27 1.46; Ru -1.99 1.24 -1.39; Ru -0.26 0.45 2.75; Ru 0.48 2.58 -1.05; Ru -2.53 -0.48 1.19; Ru 2.51 0.85 -1.33; Ta -1.49 2.49 0.80; Ta -1.06 -2.09 2.26; N 1.63 -0.15 -2.90; Ta 0.09 1.11 -3.22; Ta 2.60 -1.66 -1.75"}, "host_atoms_displaced_over_1_Å_at_the_start": {"N": 1, "Ru": 1, "Ta": 2}, "rise_in_the_cell's_pressure_on_insertion_GPa": 3.82, "estimated_change_at_a_relaxed_volume_eV": {"solution_energy": -0.24, "barrier": -0.38}, "at_the_top": {"neighbours": {"N": {"count": 1, "shortest_Å": 2.09, "mean_Å": 2.09}, "Ru": {"count": 5, "shortest_Å": 2.55, "mean_Å": 2.94}, "Ta": {"count": 5, "shortest_Å": 2.74, "mean_Å": 2.92}}, "charge_e": -0.2, "volume_Å³": 18.0, "moment_μB": 0.7, "cell's_moment_μB": 1.0, "moment's_size_in_each_method_μB": {"r²SCAN": 0.7, "PBEsol": 0.0, "RPBE": 0.3}, "atoms_near": "N 0.48 -1.86 -0.81; Ru -0.75 2.15 -1.15; Ru 1.58 2.19 -0.13; Ta -0.90 -1.43 -2.16; Ta 1.35 0.75 -2.31; Ta -0.42 2.15 1.75; Ta -0.39 -2.81 0.58; Ru -1.50 -1.03 2.42; Ru -2.76 -1.43 0.08; N -1.89 1.01 2.51; Ru -2.94 0.77 -1.28; N 2.69 -0.67 -1.83; Ta 2.38 1.15 2.07; N -0.31 0.00 -3.46"}, "moving_most_across_the_top": "the guest", "at_the_end": {"neighbours": {"N": {"count": 1, "shortest_Å": 2.03, "mean_Å": 2.03}, "Ru": {"count": 5, "shortest_Å": 2.51, "mean_Å": 2.8}, "Ta": {"count": 6, "shortest_Å": 2.57, "mean_Å": 2.96}}, "charge_e": -0.25, "volume_Å³": 16.7, "moment_μB": 0.0}, "jump_Å": 2.56, "neighbours_left_behind": 7, "other_atoms_that_moved_over_1_Å": ["Ru 2.7", "Ru 1.2", "Ru 1.0"], "band": [[0.0, 0.0], [0.1, 0.6], [0.3, 0.62], [0.5, 1.08], [1.0, 1.63], [1.6, 2.78], [2.1, 2.37], [2.3, 1.94], [2.4, 1.73], [2.6, 1.41]], "other_bands'_tops_eV": ["2.78", "2.78", "3.02 (unfinished)", "3.83 (unfinished)", "4.23 (unfinished)"], "moved_with_spin": false, "rise_in_the_cell's_pressure_from_start_to_top_GPa": 2.12}}, {"cell": 2, "solution_energy_eV": {"r²SCAN": 0.92, "PBEsol": 0.6, "RPBE": 0.89}, "barrier_eV": {"r²SCAN": 0.36, "PBEsol": 0.26, "RPBE": 0.35}, "top_over_the_element_eV": {"r²SCAN": 1.28, "PBEsol": 0.86, "RPBE": 1.24}, "end_over_start_eV": {"r²SCAN": 0.07, "PBEsol": -0.06, "RPBE": 0.09}, "log10_of_the_hop's_rate_per_s": {"100 °C": {"r²SCAN": 8.1, "PBEsol": 9.3, "RPBE": 8.1, "spread": 1.2}, "400 °C": {"r²SCAN": 10.5, "PBEsol": 11.2, "RPBE": 10.5, "spread": 0.7}}, "in_r²SCAN": {"start's_distance_from_the_void_Å": 1.4, "at_the_start": {"neighbours": {"N": {"count": 2, "shortest_Å": 2.17, "mean_Å": 2.18}, "Ru": {"count": 2, "shortest_Å": 2.75, "mean_Å": 2.87}, "Ta": {"count": 7, "shortest_Å": 2.53, "mean_Å": 3.01}}, "charge_e": -0.16, "volume_Å³": 18.7, "moment_μB": 0.0, "atoms_near": "N 0.85 -1.70 1.04; N -1.45 -0.34 1.60; Ta 0.61 -0.03 2.46; Ta 1.37 1.57 -1.61; Ru 0.70 2.46 1.01; N 0.89 -0.22 -2.64; Ta -1.30 2.46 -0.64; Ta -1.18 -2.38 1.37; Ru 2.85 0.78 0.43; Ta -3.19 0.17 0.59; N -0.42 2.21 -2.49; Ta 2.80 -1.90 0.22; Ta -1.06 0.35 -3.27; N -0.80 -3.39 -0.35"}, "host_atoms_displaced_over_1_Å_at_the_start": {}, "rise_in_the_cell's_pressure_on_insertion_GPa": 0.23, "estimated_change_at_a_relaxed_volume_eV": {"solution_energy": 0.0, "barrier": 0.0}, "at_the_top": {"neighbours": {"N": {"count": 2, "shortest_Å": 2.08, "mean_Å": 2.18}, "Ta": {"count": 9, "shortest_Å": 2.57, "mean_Å": 3.02}}, "charge_e": -0.39, "volume_Å³": 18.6, "moment_μB": 0.0}, "moving_most_across_the_top": "the guest", "at_the_end": {"neighbours": {"N": {"count": 3, "shortest_Å": 1.97, "mean_Å": 2.1}, "Ta": {"count": 7, "shortest_Å": 2.65, "mean_Å": 2.93}}, "charge_e": -0.02, "volume_Å³": 18.2, "moment_μB": 0.0}, "jump_Å": 2.32, "neighbours_left_behind": 7, "other_atoms_that_moved_over_1_Å": ["N 1.1"], "band": [[0.0, 0.0], [0.1, 0.09], [0.2, 0.04], [0.1, -0.04], [0.4, 0.03], [0.8, 0.12], [1.1, 0.26], [1.5, 0.11], [1.5, 0.2], [1.8, 0.43], [2.3, 0.16]], "band's_warnings": ["neb_end_point"], "other_bands'_tops_eV": ["0.89", "0.94 (unfinished)", "1.07 (unfinished)", "1.83 (unfinished)"], "moved_with_spin": false, "rise_in_the_cell's_pressure_from_start_to_top_GPa": -0.25}}, {"cell": 2, "solution_energy_eV": {"r²SCAN": 1.48, "PBEsol": 1.19, "RPBE": 1.55}, "barrier_eV": {"r²SCAN": 0.95, "PBEsol": 0.75, "RPBE": 0.8}, "top_over_the_element_eV": {"r²SCAN": 2.43, "PBEsol": 1.93}, "end_over_start_eV": {"r²SCAN": -0.2, "PBEsol": -0.3, "RPBE": -0.37}, "log10_of_the_hop's_rate_per_s": {"100 °C": {"r²SCAN": 0.1, "PBEsol": 2.8, "RPBE": 2.1, "spread": 2.7}, "400 °C": {"r²SCAN": 6.1, "PBEsol": 7.5, "RPBE": 7.2, "spread": 1.4}}, "in_r²SCAN": {"start's_distance_from_the_void_Å": 0.4, "at_the_start": {"neighbours": {"N": {"count": 4, "shortest_Å": 2.04, "mean_Å": 2.09}, "Ru": {"count": 1, "shortest_Å": 2.86, "mean_Å": 2.86}, "Ta": {"count": 7, "shortest_Å": 2.68, "mean_Å": 2.88}}, "charge_e": 0.38, "volume_Å³": 14.1, "moment_μB": 0.0, "atoms_near": "N 1.69 0.76 -0.84; N -0.49 -1.35 -1.48; N 0.49 1.14 1.69; N -2.15 0.22 -0.02; Ta 0.87 -0.13 -2.53; Ta -1.63 1.58 1.49; Ta 0.60 -2.65 -0.13; Ta 1.08 2.54 0.20; Ta 1.83 -0.43 2.14; Ru 2.65 -0.95 -0.51; N -0.34 1.64 -2.60; N -1.13 2.88 -0.25; N -0.17 -2.56 1.89; Ta -2.48 -1.50 -1.38; N -1.77 -0.25 2.67; Ta -2.19 1.68 -1.65; N 2.52 -2.20 1.18"}, "host_atoms_displaced_over_1_Å_at_the_start": {}, "rise_in_the_cell's_pressure_on_insertion_GPa": 1.23, "estimated_change_at_a_relaxed_volume_eV": {"solution_energy": -0.03, "barrier": 0.0}, "at_the_top": {"neighbours": {"N": {"count": 4, "shortest_Å": 2.08, "mean_Å": 2.14}, "Ta": {"count": 9, "shortest_Å": 2.56, "mean_Å": 3.03}}, "charge_e": 0.24, "volume_Å³": 15.2, "moment_μB": 0.0, "atoms_near": "N -1.04 0.12 1.80; N 0.29 -0.92 -1.92; N 1.27 1.49 0.93; N -1.90 0.67 -0.85; Ta -1.13 2.15 0.80; N 0.56 -2.34 1.24; Ta 1.43 -2.26 -0.74; Ta -2.74 -0.52 0.73; Ta 2.56 -0.11 1.41; Ta -1.71 -1.25 -2.06; Ta 1.76 2.59 -0.72; N 2.73 0.97 -1.41; Ta -0.27 -1.48 2.88; Ta -1.35 2.00 -2.29; Ta 1.66 0.20 -2.94; N 0.71 2.13 -2.75; N -0.58 3.44 -0.85"}, "moving_most_across_the_top": "the guest", "at_the_end": {"neighbours": {"N": {"count": 3, "shortest_Å": 2.15, "mean_Å": 2.26}, "Ru": {"count": 3, "shortest_Å": 2.73, "mean_Å": 2.82}, "Ta": {"count": 6, "shortest_Å": 2.53, "mean_Å": 2.79}}, "charge_e": -0.23, "volume_Å³": 14.8, "moment_μB": 0.0}, "jump_Å": 2.7, "neighbours_left_behind": 8, "other_atoms_that_moved_over_1_Å": [], "band": [[0.0, 0.0], [0.0, 0.23], [0.5, 0.82], [1.0, 0.92], [1.5, 0.01], [1.6, 0.04], [1.6, 0.33], [1.8, 0.31], [2.6, -0.16], [2.7, -0.25], [2.7, -0.27]], "other_bands'_tops_eV": ["0.92", "1.29 (unfinished)", "1.34 (unfinished)", "1.73 (unfinished)", "1.89 (unfinished)"], "moved_with_spin": false, "rise_in_the_cell's_pressure_from_start_to_top_GPa": -0.08}}, {"cell": 3, "solution_energy_eV": {"r²SCAN": 1.13, "PBEsol": 0.88, "RPBE": 1.23}, "barrier_eV": {"r²SCAN": 2.05, "PBEsol": 2.25, "RPBE": 1.92}, "top_over_the_element_eV": {"r²SCAN": 3.18, "PBEsol": 3.13, "RPBE": 3.15}, "end_over_start_eV": {"r²SCAN": 1.57, "PBEsol": 2.05, "RPBE": 1.5}, "log10_of_the_hop's_rate_per_s": {"100 °C": {"r²SCAN": -14.8, "PBEsol": -17.5, "RPBE": -13.1, "spread": 4.4}, "400 °C": {"r²SCAN": -2.2, "PBEsol": -3.7, "RPBE": -1.2, "spread": 2.5}}, "in_r²SCAN": {"start's_distance_from_the_void_Å": 0.9, "at_the_start": {"neighbours": {"N": {"count": 3, "shortest_Å": 2.14, "mean_Å": 2.16}, "Ru": {"count": 1, "shortest_Å": 2.94, "mean_Å": 2.94}, "Ta": {"count": 7, "shortest_Å": 2.65, "mean_Å": 2.84}}, "charge_e": -0.16, "volume_Å³": 16.4, "moment_μB": 0.0, "atoms_near": "N 2.07 0.32 0.40; N 0.30 -0.71 -2.02; N -2.01 0.81 -0.33; Ta -1.76 -0.47 -1.92; Ta -2.44 -0.51 1.21; Ta 1.76 2.01 -0.82; Ta 2.26 -1.31 -1.04; Ta -1.35 2.41 0.79; Ta 0.13 -2.01 2.12; Ru -1.38 -2.60 -0.05; Ta 1.49 1.37 2.29; N 0.05 3.02 -0.62; N 1.79 -2.43 0.88; N 1.52 -0.62 2.89; N -1.24 -0.75 3.03; N 1.31 1.68 -2.85; Ru -1.37 1.25 3.06"}, "host_atoms_displaced_over_1_Å_at_the_start": {"N": 1}, "rise_in_the_cell's_pressure_on_insertion_GPa": 1.37, "estimated_change_at_a_relaxed_volume_eV": {"solution_energy": -0.03, "barrier": -0.08}, "at_the_top": {"neighbours": {"N": {"count": 3, "shortest_Å": 2.05, "mean_Å": 2.36}, "Ru": {"count": 2, "shortest_Å": 2.64, "mean_Å": 2.87}, "Ta": {"count": 6, "shortest_Å": 2.41, "mean_Å": 2.82}}, "charge_e": -0.34, "volume_Å³": 16.8, "moment_μB": 0.0, "atoms_near": "N -1.04 -1.09 1.39; Ta 2.08 0.94 0.78; Ta -1.28 1.92 -0.93; N 2.20 -0.21 -1.18; N 1.78 -1.18 1.33; Ta -2.36 -1.00 -0.48; Ru -1.73 0.78 1.83; Ta 0.30 -2.61 0.60; N -2.13 0.37 -2.06; Ru 0.08 2.68 1.57; N 0.22 2.34 -2.22; Ta 0.56 -0.99 3.09; Ta 1.98 1.40 -2.39"}, "moving_most_across_the_top": "the guest", "at_the_end": {"neighbours": {"N": {"count": 2, "shortest_Å": 2.17, "mean_Å": 2.19}, "Ru": {"count": 2, "shortest_Å": 2.39, "mean_Å": 2.65}, "Ta": {"count": 5, "shortest_Å": 2.5, "mean_Å": 2.63}}, "charge_e": -0.59, "volume_Å³": 17.6, "moment_μB": 0.0}, "jump_Å": 2.5, "neighbours_left_behind": 7, "other_atoms_that_moved_over_1_Å": ["Ru 1.0"], "band": [[0.0, 0.0], [0.5, 0.7], [1.1, 1.72], [1.7, 1.94], [2.1, 1.85], [2.5, 1.65], [2.5, 1.5]], "other_bands'_tops_eV": ["1.94", "2.07", "2.15", "2.15 (unfinished)", "2.19 (unfinished)"], "moved_with_spin": false, "rise_in_the_cell's_pressure_from_start_to_top_GPa": 1.08}}, {"cell": 3, "solution_energy_eV": {"r²SCAN": 1.53, "PBEsol": 1.41, "RPBE": 1.43}, "barrier_eV": {"r²SCAN": 0.68, "RPBE": 0.74}, "top_over_the_element_eV": {"r²SCAN": 2.21, "PBEsol": 1.89, "RPBE": 2.18}, "end_over_start_eV": {"r²SCAN": 0.58, "PBEsol": 0.62, "RPBE": 0.64}, "log10_of_the_hop's_rate_per_s": {"100 °C": {"r²SCAN": 3.6, "PBEsol": 6.3, "RPBE": 2.9, "spread": 3.4}, "400 °C": {"r²SCAN": 8.0, "PBEsol": 9.5, "RPBE": 7.6, "spread": 1.9}}, "in_r²SCAN": {"start's_distance_from_the_void_Å": 0.7, "at_the_start": {"neighbours": {"Ru": {"count": 2, "shortest_Å": 2.51, "mean_Å": 2.54}, "Ta": {"count": 7, "shortest_Å": 2.45, "mean_Å": 2.74}}, "charge_e": -1.17, "volume_Å³": 17.5, "moment_μB": 0.0, "atoms_near": "Ta -0.86 1.60 1.64; Ta 1.35 -0.56 1.99; Ru 0.53 1.69 -1.79; Ru 0.07 -2.54 0.30; Ta -0.89 -0.91 -2.24; Ta 2.23 -0.70 -1.11; N -2.57 0.32 1.27; Ta -2.37 -1.65 0.35; Ta -2.55 1.41 -0.61; N -2.68 -0.53 -1.39; N -0.41 -0.09 3.06; N 2.58 1.47 -1.12; Ta 2.05 2.38 0.62; N -1.49 2.16 -2.26; N 0.63 3.41 -0.61; N -1.72 3.13 0.39"}, "host_atoms_displaced_over_1_Å_at_the_start": {"N": 1}, "rise_in_the_cell's_pressure_on_insertion_GPa": 2.34, "estimated_change_at_a_relaxed_volume_eV": {"solution_energy": -0.1, "barrier": 0.06}, "at_the_top": {"neighbours": {"N": {"count": 1, "shortest_Å": 2.14, "mean_Å": 2.14}, "Ru": {"count": 2, "shortest_Å": 2.44, "mean_Å": 2.66}, "Ta": {"count": 7, "shortest_Å": 2.51, "mean_Å": 2.79}}, "charge_e": -0.87, "volume_Å³": 17.4, "moment_μB": 0.0}, "moving_most_across_the_top": "the guest", "at_the_end": {"neighbours": {"N": {"count": 2, "shortest_Å": 2.12, "mean_Å": 2.12}, "Ru": {"count": 4, "shortest_Å": 2.51, "mean_Å": 2.69}, "Ta": {"count": 5, "shortest_Å": 2.6, "mean_Å": 2.76}}, "charge_e": -0.21, "volume_Å³": 14.7, "moment_μB": 0.0}, "jump_Å": 2.82, "neighbours_left_behind": 5, "other_atoms_that_moved_over_1_Å": [], "band": [[0.0, 0.0], [0.0, 0.16], [0.1, 0.54], [0.4, 0.68], [0.5, 0.6], [0.8, 0.77], [1.8, 0.65], [2.1, 0.57], [2.6, 0.6], [2.8, 0.65], [2.8, 0.67]], "band's_warnings": ["neb_end_point"], "other_bands'_tops_eV": ["1.02", "1.27 (unfinished)", "1.59 (unfinished)", "2.25 (unfinished)", "2.66 (unfinished)"], "moved_with_spin": false, "rise_in_the_cell's_pressure_from_start_to_top_GPa": -0.81}}], "run_times": ["a search for paths on the learned potential PET-MAD-S 1.6 (109 atoms): 4,240 s on 16 vCPUs (AMD EPYC).", "r²SCAN relaxations and elastic bands in our DFT code, for a guest in a void, 14 runs (109 atoms): 52 to 192 s each on one H200.", "searches for saddles and their ends with a learned potential, and not DFT, 6 runs (109 atoms): 37 to 181 s each on one shared H100.", "searches for lower electronic states, and single points in r²SCAN, PBEsol and RPBE, in our DFT code, 8 runs (108 to 109 atoms): 45 to 152 s each on one H200.", "a search for paths on the learned potential PET-MAD-S 1.6, 2 runs (109 atoms): 1,547 to 1,863 s each on 4 vCPUs (Intel Xeon).", "r²SCAN relaxation of an element's crystal in our DFT code (2 atoms): 12 s on 8 vCPUs (AMD EPYC).", "PBEsol relaxation of an element's crystal in our DFT code (2 atoms): 9 s on 8 vCPUs (AMD EPYC).", "RPBE relaxation of an element's crystal in our DFT code (2 atoms): 8 s on 8 vCPUs (AMD EPYC).", "searches for lower electronic states, and single points in r²SCAN, PBEsol and RPBE, in our DFT code (108 atoms): 48 s on one H100."]}